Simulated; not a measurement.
{"formula": "VWMo6", "space_group": "Cmmm", "property": "plasma frequency and Fermi velocity", "method": {"name": "r²SCAN", "program": "The DFT code and BoltzTraP2 26.3.1", "known_error": "In our tests on 28 metals, its plasma frequencies missed the measured ones by 13% in the median and were mostly too high, most of all in the magnets Fe and FeSn, at 1.7 and 2.6 times the measured."}, "notes": ["BoltzTraP2 interpolated the bands from 738 irreducible k-points. The sums over the Fermi surface are at 300 K, without spin–orbit coupling. The plasma frequency is Drude's, unscreened. All electrons are taken to have one mean free path λ, which isn't calculated. Correlations that make electrons heavier are left out."], "values": {"plasma_frequency_eV": 7.61, "rms_fermi_velocity_1e5_m_per_s": 8.56, "resistivity_times_mean_free_path_1e-16_ohm_m2": 7.62, "lowest_plasma_frequency_eV": 7.42, "highest_plasma_frequency_eV": 7.75, "resistivity_times_mean_free_path_along_best_axis_1e-16_ohm_m2": 7.39, "resistivity_times_mean_free_path_along_worst_axis_1e-16_ohm_m2": 8.04}, "structure": {"cell": {"a": 6.268, "b": 8.863, "c": 4.427}, "sites": [["V", "2a", 0, 0, 0], ["W", "2b", 0.5, 0, 0], ["Mo", "4e", 0.25, 0.25, 0], ["Mo", "4h", 0.2473, 0, 0.5], ["Mo", "4j", 0, 0.2487, 0.5]], "relaxed_in": "r²SCAN", "starting_structure": "a calculated one from the Alexandria database"}, "ground_state": {"method": "r²SCAN", "program": "dft", "energy_above_hull_meV_per_atom": 2, "magnetic_order": "none"}, "notes_on_the_results": {"notes": ["The plasma frequency is 7.75 eV along a, 7.66 along b and 7.42 along c, with a root mean square of 7.61. On their own k-mesh, these sums have 0.47 states per eV and atom at the Fermi level.", "The resistivity times λ is 7.39 × 10⁻¹⁶ Ω m² along a, 7.45 along b and 8.04 along c, with a harmonic mean of 7.62."]}, "run_times": {"this_property": ["r²SCAN single point with band energies (8 atoms, 420 k-points, bands at 115 k-points): 23 s on 4 vCPUs (AMD EPYC).", "r²SCAN single point with band energies, 4 runs (8 atoms, 420 k-points): from 11 s (bands at 283 k-points) to 17 s (bands at 738 k-points) on 16 vCPUs (AMD EPYC), summing to 55 s.", "BoltzTraP2, band interpolation and Boltzmann transport, 3 runs (8 atoms): from 13 s (9 bands, 115 irreducible k-points) to 21 s (11 bands, 738 irreducible k-points) on 4 vCPUs (AMD EPYC), summing to 51 s.", "Together these used 20 vCPU-minutes."]}}